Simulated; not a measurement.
{"formula": "C14H11NO2", "space_group": "P-1", "property": "Bader charges", "method": {"name": "r²SCAN+rVV10, with Bader's analysis of the density", "program": "our DFT code", "known_error": "In our tests on over 100 crystals, our DFT code's and VASP's mean charges of an element differed by 0.01 e in the median, and by about 0.3 e at most, in perchlorates, where our DFT code's match a calculation with all the electrons."}, "notes": ["Sites are numbered by element in the order of the structure's list, and are given only where an element's atoms differ by 0.05 e or more.", "A Bader charge is not an oxidation state: in a salt it's usually smaller, and in an alloy it also counts how the atoms share the space.", "Our own script averages the atoms' charges, and gives any maximum of the density on a bond between two like atoms of a non-metal or metalloid to those atoms.", "The remaining notes are on the crystal's structure and ground state.", "In a crystal of molecules, the gap in r²SCAN+rVV10 was typically 35 to 45% narrower than by G₀W₀ in our tests."], "structure": {"cell": {"a": 5.248, "b": 9.162, "c": 10.655, "alpha": 74.97, "beta": 84.68, "gamma": 82.46}, "sites": [["C", "2i", 0.0103, 0.1499, 0.0748], ["C", "2i", 0.037, 0.7088, 0.8773], ["C", "2i", 0.0735, 0.3495, 0.708], ["C", "2i", 0.0885, 0.8031, 0.4577], ["C", "2i", 0.0986, 0.4605, 0.7776], ["C", "2i", 0.1012, 0.424, 0.2585], ["C", "2i", 0.1291, 0.1377, 0.6132], ["C", "2i", 0.1367, 0.2943, 0.2106], ["C", "2i", 0.1436, 0.5936, 0.3649], ["C", "2i", 0.212, 0.2122, 0.6974], ["C", "2i", 0.231, 0.6667, 0.4477], ["C", "2i", 0.2729, 0.0758, 0.1283], ["C", "2i", 0.2778, 0.4679, 0.8673], ["C", "2i", 0.3199, 0.1514, 0.2374], ["H", "2i", 0.0117, 0.1753, 0.9686], ["H", "2i", 0.1432, 0.9231, 0.8866], ["H", "2i", 0.1472, 0.8627, 0.5238], ["H", "2i", 0.2371, 0.0321, 0.602], ["H", "2i", 0.2761, 0.9527, 0.1634], ["H", "2i", 0.2749, 0.0793, 0.3343], ["H", "2i", 0.3529, 0.6073, 0.9834], ["H", "2i", 0.3815, 0.1679, 0.7517], ["H", "2i", 0.3986, 0.6212, 0.5033], ["H", "2i", 0.4223, 0.1006, 0.05], ["H", "2i", 0.5199, 0.1739, 0.2352], ["O", "2i", 0.25, 0.4551, 0.3443], ["O", "2i", 0.462, 0.3693, 0.9047], ["N", "2i", 0.2314, 0.5975, 0.9142]], "relaxed_in": "r²SCAN+rVV10", "starting_structure": "a measured one from the Crystallography Open Database"}, "values": {"mean_charges_e": {"C": 0.2, "H": 0.08, "O": -1.2, "N": -1.37}, "charges_of_unlike_sites_e": {"C1": 0.02, "C2": 0.48, "C3": 0.0, "C4": -0.03, "C5": 0.01, "C6": 0.48, "C7": -0.03, "C8": 0.06, "C9": 0.42, "C10": -0.01, "C11": 0.02, "C12": 0.01, "C13": 1.4, "C14": 0.04, "H1": 0.05, "H2": 0.03, "H3": 0.03, "H4": 0.03, "H5": 0.02, "H6": 0.02, "H7": 0.54, "H8": 0.07, "H9": 0.09, "H10": 0.03, "H11": 0.01, "O1": -1.16, "O2": -1.25}, "mean_basin_volumes_Å3": {"C": 9.3, "H": 6.2, "O": 15.7, "N": 12.9}}, "ground_state": {"method": "r²SCAN+rVV10", "program": "our DFT code", "energy_above_hull_meV_per_atom": 167, "magnetic_order": "none"}, "notes_on_the_results": {"notes": ["The remaining notes are on the crystal's structure and ground state.", "Its volume ends 7% smaller than in the measured structure from which it began. The calculation leaves out thermal and zero-point expansion."]}, "run_times": {"this_property": ["Our DFT code, r²SCAN+rVV10 single point with Bader charges (56 atoms, 84 k-points): 30 s on 16 vCPUs (Intel Xeon)."]}}